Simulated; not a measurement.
{"title": "On amorphous Al₂O₃ with 7.2 F per nm², HI hands one I to one Al atom, and leaves with one of the surface's halogen atoms", "sort": "barrier of a ligand exchange", "process": "A model of a step in thermal atomic layer etching. Materials and reagents are varied systematically, so this pair needn't be a known or workable etch.", "equation": "F* + HI → I* + HF", "notation": "A star marks what is bound to the surface. Each gas is the one written molecule, though some would condense or form dimers, as those of Al and Ga do strongly.", "surface": "amorphous Al₂O₃ with 7.2 F per nm². The reacting atom is one of the top Al atoms, chosen for its bonds to F. It starts with 2 O and 2 F as neighbours, of which 1 F is terminal. Only paths that hand the ligand to that atom were searched.", "series": [{"series": "On fluorides and fluorinated surfaces, HI hands one I to a metal atom, and leaves with one of the surface's halogen atoms", "what_changes": "the surface", "here": "amorphous Al₂O₃ with 7.2 F per nm²"}, {"series": "On surfaces of Al₂O₃ that end in a halide, HI hands one I to a metal atom, and leaves with one of the surface's halogen atoms", "what_changes": "the face or the site", "here": "amorphous Al₂O₃ with 7.2 F per nm²"}, {"series": "On amorphous Al₂O₃ with 7.2 F per nm², HL hands one L to one Al atom, and leaves with one of the surface's halogen atoms", "what_changes": "the ligand L", "here": "I"}], "method": {"slab": "The slab was cut from a glass that the learned potential PET-MAD-S 1.6 quenched from the melt, and that r²SCAN+rVV10 relaxed to zero stress. Its lower part is held, and carries three split water molecules. That potential placed the water, and annealed the slab, and r²SCAN+rVV10 then chose among several forms. The top's F atoms took the places of the hydroxyls from four split water molecules. A search with that potential then led to a lower form of its top, which DFT confirmed and relaxed. For this record DFT relaxed all but the 52 held atoms of the slab's 103 (Al₃₆H₆O₅₃F₈), in a periodic cell of 10.36 by 10.70 Å at 90° (1.11 nm²) that is 27.5 Å high.", "dft": "Plane-wave PAW DFT, with a cutoff of 570 eV (around which the plane waves fade out), the Γ point alone, Gaussian smearing of 0.02 eV and a dipole correction. Each gas is one molecule in a box, at the same cutoff. Structures were converged on r²SCAN+rVV10's own forces, to 0.03 eV/Å unless a doubt says otherwise, by our optimiser, in which a learned potential only chooses the next point. Each energy is then a single point with a search for lower electronic states, magnetic ones included. The values in HSE06-D3(BJ), rev-vdW-DF2, RPBE and ωB97M-V are such single points on r²SCAN+rVV10's structures, and not those methods' own minima or saddles. RPBE has no dispersion term, so can put a state that dispersion binds, as it does a large adsorbed molecule, far too high.", "search": "Paths were searched with the potential PET-MAD (PET-MAD-S 1.6, learned from r²SCAN without spin), with D3(BJ) added. From 13 choices of reacting atoms it relaxed 210 poses with the bonds half made, tried to climb from 35 of them to saddles, and drove the bonds from 20 other starts, and found 41 paths, repeats included. The choices were of these sorts: H goes to a terminal F of the same Al atom; H goes to a terminal F that isn't bonded to that Al atom; H goes to a bridging F of the same Al atom; H goes to a bridging F that isn't bonded to that Al atom. 4 of the lowest paths were then tried in DFT. The record gives one that runs downhill from the gas if there is one, and otherwise the lowest, preferring those without side reactions. Each saddle has a negative curvature in DFT, and was followed down on both sides. A lower path, or another reaction altogether, may exist. Any barrier between the gas and the path's start wasn't searched for in DFT. Where a path's products lie above its saddle, it was ranked mostly by their energy in the potential. The potential also searched for deeper bound states, from about 30 starts in which the ligand had already passed. In r²SCAN+rVV10, none had a rise to the products over 0.1 eV above the path's largest.", "zero_point_terms": "They are harmonic, from the vibrations of 7 atoms at and around the reacting bonds, with all the others held.", "warnings": "The optimiser's points go through the program's interface for dynamics, which can warn of a trajectory's energy whenever the search jumps to an unrelated structure. A real change of electronic state at a given structure shows against its single point, and is then listed as a doubt."}, "known_errors": ["This sort missed our check against the temperatures at which chlorosilanes begin to exchange Cl for F on fluoride powders, which tests only an order. Over 14 cases, the path's highest point over the free reagent in r²SCAN+rVV10 put 16 of 22 like pairs (73%) in the measured order, where the mark was 75% and chance gives 50%. No other reagent or sort of surface was tested. Si(CH₃)₄, which doesn't react, lay above SiCl₄ on 5 of the 5 fluorides that have both values, where the mark was 5 of 6. No single step's measured barrier was found.", "A search with twice the effort and another seed led DFT to a highest saddle or a product over 0.1 eV lower in 8 of 28 repeated cases (by up to 1.19 eV), and to another sort of outcome in 3. On bare oxides alone, it found a lower one in 4 of 7. A finer k-mesh changed 14 cases' energies by 0.003 eV on average (0.4% of their mean size), and by at most 0.01.", "Molecules and crystals passed our check of the changes between like cases, against measured or tabulated enthalpies, which include the vibrations that these energies lack. r²SCAN+rVV10's mean errors, with their shares of the enthalpies' mean size, were 0.17 eV (5%) for 19 sublimations of halides, 0.10 eV (9%) for 13 gaseous dimers and adducts, 0.31 eV (33%) for 9 gas reactions that each exchange two to four F for Cl (half of it from InF₃ alone) and 0.33 eV (35%) for 4 reactions that form gaseous acetylacetonates. In the first two groups its values mostly lie above the enthalpies. On r²SCAN+rVV10's structures the four shares were 4, 8, 50 and 52% in HSE06-D3(BJ); 11, 10, 39 and 46% in rev-vdW-DF2; 43, 42, 41 and 53% in RPBE; 4, 5, 35 and 24% in ωB97M-V.", "Energies are electronic ones, extrapolated to no smearing, with no zero-point, thermal or entropy terms and no spin–orbit coupling. They hold for this slab and coverage, and the slab's size wasn't varied for this case."], "doubts": ["This is one patch of 1.1 nm² of one glass, whose sites differ from each other and from other patches'.", "Some of these results are doubtful; see the notes after them."], "reacting_bonds": {"site_and_mechanism": "H goes to a terminal F of the same Al atom", "bonds_to_form": ["I105–Al84", "H104–F101"], "bonds_to_break": ["H104–I105"], "bonds_free_to_break_or_stay": ["F101–Al84"]}, "outcome": "One saddle was found on the path. The step's largest rise is from the adsorbed complex to the products apart.", "values": [{"quantity": "barrier", "definition": "The energy of the saddle less that of the adsorbed complex. The path itself starts 0.29 eV above the latter, and no barrier between those two was calculated.", "eV": {"r²SCAN+rVV10": 0.85, "HSE06-D3(BJ)": 0.9, "rev-vdW-DF2": 0.83, "RPBE": 0.72, "ωB97M-V": 1.03}, "agreement": "The slab's 4 methods with dispersion span 0.20 eV, or 24% of r²SCAN+rVV10's value.", "zero_point_term_to_add_eV": {"r²SCAN+rVV10": -0.05}}, {"quantity": "saddle's energy from the gas", "definition": "The energy of the saddle less that of the reactants apart. It's negative where the saddle lies below the gas's level.", "eV": {"r²SCAN+rVV10": 0.27, "HSE06-D3(BJ)": 0.24, "rev-vdW-DF2": 0.31, "RPBE": 0.57, "ωB97M-V": 0.46}, "agreement": "The slab's 4 methods with dispersion agree on the sign, and span 0.22 eV, or 81% of r²SCAN+rVV10's value. RPBE, without dispersion, has the same sign as r²SCAN+rVV10.", "zero_point_term_to_add_eV": {"r²SCAN+rVV10": -0.01}}, {"quantity": "reverse barrier", "definition": "The energy of the saddle less that of the path's end.", "eV": {"r²SCAN+rVV10": 0.18, "HSE06-D3(BJ)": 0.25, "rev-vdW-DF2": 0.13, "RPBE": 0.17, "ωB97M-V": 0.3}, "agreement": "The slab's 4 methods with dispersion span 0.17 eV, or 94% of r²SCAN+rVV10's value.", "zero_point_term_to_add_eV": {"r²SCAN+rVV10": -0.12}}, {"quantity": "largest rise", "definition": "Each method's own largest rise from one state to a later one, between the reactants and the products, among the states that it calculated. In r²SCAN+rVV10 it's from the adsorbed complex to the products apart.", "eV": {"r²SCAN+rVV10": 0.94, "HSE06-D3(BJ)": 0.9, "rev-vdW-DF2": 0.9, "RPBE": 0.72, "ωB97M-V": 1.03}, "agreement": "The slab's 4 methods with dispersion span 0.13 eV, or 14% of r²SCAN+rVV10's value.", "zero_point_term_to_add_eV": {"r²SCAN+rVV10": 0.01}}, {"quantity": "adsorption energy", "definition": "The energy of the adsorbed complex less that of the reactants apart. It's negative where the gas binds, before it reacts. Only places near the reacting sites were searched.", "eV": {"r²SCAN+rVV10": -0.58, "HSE06-D3(BJ)": -0.66, "rev-vdW-DF2": -0.52, "RPBE": -0.15, "ωB97M-V": -0.56}, "agreement": "The slab's 4 methods with dispersion agree on the sign, and span 0.14 eV, or 24% of r²SCAN+rVV10's value. RPBE, without dispersion, has the same sign as r²SCAN+rVV10.", "zero_point_term_to_add_eV": {"r²SCAN+rVV10": 0.04}}, {"quantity": "reaction energy", "definition": "The energy of the products apart less that of the reactants apart. It's negative where the step releases energy. The surface after was relaxed from this path's end, and may not be in its lowest form.", "eV": {"r²SCAN+rVV10": 0.37, "HSE06-D3(BJ)": 0.14, "rev-vdW-DF2": 0.38, "RPBE": 0.46, "ωB97M-V": 0.32}, "agreement": "The slab's 4 methods with dispersion agree on the sign, and span 0.24 eV, or 65% of r²SCAN+rVV10's value. RPBE, without dispersion, has the same sign as r²SCAN+rVV10.", "zero_point_term_to_add_eV": {"r²SCAN+rVV10": 0.06}}, {"quantity": "reaction energy before anything leaves", "definition": "The energy of the path's end less that of the reactants apart.", "eV": {"r²SCAN+rVV10": 0.09, "HSE06-D3(BJ)": -0.01, "rev-vdW-DF2": 0.18, "RPBE": 0.4, "ωB97M-V": 0.16}, "agreement": "The slab's 4 methods with dispersion lie on both sides of zero, and span 0.19 eV. RPBE, without dispersion, has the same sign as r²SCAN+rVV10.", "zero_point_term_to_add_eV": {"r²SCAN+rVV10": 0.11}}, {"quantity": "desorption energy of what leaves", "definition": "The energy of the products apart less that of the path's end. It includes the surface's relaxation afterwards, and no barrier to it was searched for.", "eV": {"r²SCAN+rVV10": 0.28, "HSE06-D3(BJ)": 0.15, "rev-vdW-DF2": 0.2, "RPBE": 0.05, "ωB97M-V": 0.15}, "agreement": "The slab's 4 methods with dispersion agree on the sign, and span 0.13 eV, or 46% of r²SCAN+rVV10's value. RPBE, without dispersion, has the same sign as r²SCAN+rVV10.", "zero_point_term_to_add_eV": {"r²SCAN+rVV10": -0.05}}], "rate_constants": {"about": "log₁₀ of rates in s⁻¹ over one saddle at one site, by harmonic transition-state theory. Each takes its method's energies, and r²SCAN+rVV10's quantum vibrations of the atoms that the zero-point terms cover, with those under 50 cm⁻¹ raised to that. The spread is that of the methods with dispersion. It isn't the whole error, since tunnelling, other paths, anharmonic motion and the other atoms' entropy are left out. None is given where a barrier is too low for the theory, or from a molecule that the method binds by under 3kT. They haven't been checked against measurements, and aren't rates of growth or etching.", "tables": [{"of": "From the gas over the saddle. It's for a free site and an ideal gas at 1 Torr, and holds while adsorbed molecules mostly desorb again. None is given where they would mostly fill the site.", "rates": [{"celsius": 150, "log10_per_second": {"r²SCAN+rVV10": -1.0, "HSE06-D3(BJ)": -0.6, "rev-vdW-DF2": -1.4, "RPBE": -4.5, "ωB97M-V": -3.2}, "spread_in_decades": 2.6}, {"celsius": 250, "log10_per_second": {"r²SCAN+rVV10": -0.3, "HSE06-D3(BJ)": 0.0, "rev-vdW-DF2": -0.7, "RPBE": -3.2, "ωB97M-V": -2.2}, "spread_in_decades": 2.2}, {"celsius": 350, "log10_per_second": {"r²SCAN+rVV10": 0.1, "HSE06-D3(BJ)": 0.4, "rev-vdW-DF2": -0.2, "RPBE": -2.3, "ωB97M-V": -1.4}, "spread_in_decades": 1.8}]}, {"of": "From the adsorbed complex over the saddle. The molecule can desorb instead, so this doesn't rank gases by how readily they react.", "rates": [{"celsius": 150, "log10_per_second": {"r²SCAN+rVV10": 2.8, "HSE06-D3(BJ)": 2.2, "rev-vdW-DF2": 3.0, "RPBE": null, "ωB97M-V": 0.7}, "spread_in_decades": 2.3}, {"celsius": 250, "log10_per_second": {"r²SCAN+rVV10": 4.6, "HSE06-D3(BJ)": 4.1, "rev-vdW-DF2": 4.8, "RPBE": null, "ωB97M-V": 2.9}, "spread_in_decades": 1.9}, {"celsius": 350, "log10_per_second": {"r²SCAN+rVV10": 5.8, "HSE06-D3(BJ)": 5.4, "rev-vdW-DF2": 6.0, "RPBE": null, "ωB97M-V": 4.4}, "spread_in_decades": 1.6}]}, {"of": "Backwards from the path's end over the saddle. The molecule can desorb instead, so this doesn't rank gases by how readily they react.", "rates": [{"celsius": 150, "log10_per_second": {"r²SCAN+rVV10": 11.9, "HSE06-D3(BJ)": null, "rev-vdW-DF2": null, "RPBE": null, "ωB97M-V": null}}, {"celsius": 250, "log10_per_second": {"r²SCAN+rVV10": 12.0, "HSE06-D3(BJ)": null, "rev-vdW-DF2": null, "RPBE": null, "ωB97M-V": null}}, {"celsius": 350, "log10_per_second": {"r²SCAN+rVV10": 12.2, "HSE06-D3(BJ)": null, "rev-vdW-DF2": null, "RPBE": null, "ωB97M-V": null}}]}]}, "notes": ["The potential also found a route to the products apart with no saddle, whose top it puts at +0.4 eV, so the gas may be able to leave without crossing this one."], "states": {"about": "All of these are r²SCAN+rVV10's, unless a key names another method. An atom's number is its place in the cell, and a bonded neighbour is any atom within about 1.3 times the sum of the covalent radii, which at a saddle can be a mere contact. Energies count from the surface before the step, with any arriving gas far away. An imaginary wavenumber is from DFT's curvature along a direction that the optimiser's model gave, so its size is a lower limit. Stiff vibrations are the harmonic ones above 1300 cm⁻¹, of the atoms around the reacting bonds alone. A slab's gap and edges are those of the whole thin slab at its k-points, surface states and underside included, so they aren't the material's own. Where a molecule has no bound empty level, its LUMO is a state of its box. The dipole is the whole cell's, and is positive where its positive end is on top.", "in_order": [{"state": "the surface before the step", "is": "a minimum", "lengths_Å": {"F101–Al84": 1.64}, "bonded_neighbours_Å": {"Al84": "F101 1.64, F100 1.75, O86 1.78, O87 1.80", "F101": "Al84 1.64"}, "bader_charges_e": {"Al84": 2.6, "F101": -0.87}, "gap_eV": {"r²SCAN+rVV10": 4.63, "HSE06-D3(BJ)": 5.66}, "band_edges_from_the_vacuum_eV": {"r²SCAN+rVV10": {"highest_filled": -8.27, "lowest_empty": -3.63}, "HSE06-D3(BJ)": {"highest_filled": -9.13, "lowest_empty": -3.47}}, "dipole_e_Å": -1.2}, {"state": "the arriving gas", "is": "a molecule of HI", "lengths_Å": {"H104–I105": 1.61}, "stiff_vibrations_per_cm": [2320], "bonded_neighbours_Å": {"H104": "I105 1.61", "I105": "H104 1.61"}, "bader_charges_e": {"H104": -0.06, "I105": 0.06}, "homo_lumo_gap_eV": {"r²SCAN+rVV10": 5.61, "HSE06-D3(BJ)": 6.19}}, {"state": "the adsorbed complex", "is": "a minimum off the path, the lowest that was found with the gas whole, which may lie at another site", "energy_eV": -0.58, "lengths_Å": {"H104–I105": 1.63, "I105–Al89": 3.06, "H104–F101": 2.0}, "stiff_vibrations_per_cm": [2141], "bonded_neighbours_Å": {"Al89": "O90 1.82, O81 1.85, O78 1.85, O56 1.96, F71 1.84, I105 3.06", "F101": "Al84 1.66", "H104": "I105 1.63", "I105": "H104 1.63, Al89 3.06"}, "bader_charges_e": {"Al89": 2.59, "F101": -0.87, "H104": 0.06, "I105": 0.0, "sum over the atoms from the gas": 0.06}, "gap_eV": {"r²SCAN+rVV10": 4.55, "HSE06-D3(BJ)": 5.22}, "dipole_e_Å": -0.94, "other_bonds_since_the_reactants": "Al89–I105 formed"}, {"state": "the path's start", "is": "a minimum", "energy_eV": -0.29, "lengths_Å": {"I105–Al84": 4.18, "H104–F101": 2.27, "H104–I105": 1.62, "F101–Al84": 1.65}, "other_bonds_since_the_reactants": "Al63–F100 parted"}, {"state": "the saddle", "is": "a saddle", "energy_eV": 0.27, "lengths_Å": {"I105–Al84": 2.84, "H104–F101": 1.29, "H104–I105": 1.8, "F101–Al84": 1.78}, "angles_deg": {"H104–I105–Al84": 51, "F101–Al84–I105": 75, "I105–H104–F101": 144, "Al84–F101–H104": 90}, "imaginary_wavenumber_per_cm": 403, "bonded_neighbours_Å": {"Al84": "F100 1.77, F101 1.78, O86 1.80, O87 1.81, I105 2.84", "F101": "Al84 1.78", "H104": "I105 1.80", "I105": "H104 1.80, Al84 2.84"}, "bader_charges_e": {"Al84": 2.58, "F101": -0.8, "H104": 0.36, "I105": -0.38}, "gap_eV": {"r²SCAN+rVV10": 3.87, "HSE06-D3(BJ)": 4.52}, "dipole_e_Å": -1.11, "other_bonds_since_the_reactants": "Al75–F100 formed, and Al63–F100 parted"}, {"state": "the path's end", "is": "a minimum", "energy_eV": 0.09, "lengths_Å": {"I105–Al84": 2.58, "H104–F101": 0.98, "H104–I105": 2.28, "F101–Al84": 2.05}, "stiff_vibrations_per_cm": [3009], "bonded_neighbours_Å": {"Al84": "F100 1.76, F101 2.05, O86 1.80, O87 1.82, I105 2.58", "F101": "H104 0.98, Al84 2.05", "H104": "F101 0.98", "I105": "Al84 2.58"}, "bader_charges_e": {"Al84": 2.55, "F101": -0.8, "H104": 0.69, "I105": -0.69}, "gap_eV": {"r²SCAN+rVV10": 3.67, "HSE06-D3(BJ)": 4.3}, "dipole_e_Å": -1.15, "other_bonds_since_the_reactants": "Al75–F100 formed, and Al63–F100 parted"}, {"state": "the surface after the step", "is": "a minimum", "lengths_Å": {"I105–Al84": 2.46}, "bonded_neighbours_Å": {"Al84": "F100 1.75, O86 1.78, O87 1.80, I105 2.46", "I105": "Al84 2.46"}, "bader_charges_e": {"Al84": 2.51, "I105": -0.75}, "gap_eV": {"r²SCAN+rVV10": 3.63, "HSE06-D3(BJ)": 4.25}, "band_edges_from_the_vacuum_eV": {"r²SCAN+rVV10": {"highest_filled": -7.18, "lowest_empty": -3.55}, "HSE06-D3(BJ)": {"highest_filled": -7.62, "lowest_empty": -3.38}}, "dipole_e_Å": -1.15}, {"state": "the leaving gas", "is": "a molecule of HF", "lengths_Å": {"H104–F101": 0.92}, "stiff_vibrations_per_cm": [4093], "bonded_neighbours_Å": {"F101": "H104 0.92", "H104": "F101 0.92"}, "bader_charges_e": {"F101": -0.72, "H104": 0.72}, "homo_lumo_gap_eV": {"r²SCAN+rVV10": 9.74, "HSE06-D3(BJ)": 10.74}}]}, "structures": {"about": "Positions in Å of the reacting groups and the atoms that hold them, with the vacuum along +z. The minima and saddles are r²SCAN+rVV10's. The slab is periodic in its plane, so two bonded atoms may be printed a cell apart.", "the path's start": "Al84 7.77 0.14 15.90; O86 7.66 1.90 15.73; O87 6.59 -0.65 14.78; F100 9.40 0.11 15.42; F101 7.50 -0.42 17.43; H104 5.92 1.04 18.18; I105 4.88 2.27 18.04", "the saddle": "Al84 7.67 0.10 16.02; O86 7.53 1.87 15.71; O87 6.56 -0.64 14.80; F100 9.40 0.43 15.79; F101 8.01 -1.41 16.91; H104 7.16 -1.06 17.81; I105 6.04 0.25 18.35", "the path's end": "Al84 7.57 0.16 16.12; O86 7.50 1.90 15.68; O87 6.56 -0.63 14.83; F100 9.31 0.41 15.98; F101 8.08 -1.71 16.78; H104 7.58 -1.59 17.61; I105 6.38 0.17 18.40"}, "notes_on_the_results": {"doubts": ["In the adsorbed complex, from which the barrier counts, the gas is bonded to Al89 and not to the reacting site. It binds there by 0.58 eV in r²SCAN+rVV10, so much of that value may be its release, and not the reaction's own barrier."]}, "run_times": ["search for a molecule's low forms with the learned potential OrbMol-v2, 2 runs (2 atoms): 9 to 16 s each on 8 vCPUs (AMD EPYC).", "search for the step's paths with the learned potential PET-MAD and D3(BJ) (105 atoms): 3,341 s on 16 vCPUs (Intel Xeon).", "r²SCAN+rVV10 relaxation, with the learned potential PET-MAD choosing the steps, 11 runs (103 to 105 atoms): 36 to 157 s each on 16 vCPUs (AMD EPYC, Intel Xeon).", "r²SCAN+rVV10 single point, with a search for lower electronic states, 14 runs (103 to 105 atoms): 43 to 170 s each on 16 vCPUs (AMD EPYC, AMD EPYC 9755, Intel Xeon, Intel Xeon 6975P-C).", "r²SCAN+rVV10 relaxation of a molecule in the DFT code, with the learned potential PET-MAD choosing the steps, 3 runs (2 atoms): 15 to 30 s each on 8 vCPUs (AMD EPYC, Intel Xeon).", "r²SCAN+rVV10 single point of a molecule in the DFT code, with a search for lower electronic states, 5 runs (2 atoms): 14 to 56 s each on 8 vCPUs (AMD EPYC, AMD EPYC 9755).", "r²SCAN+rVV10 search for saddles and their ends in the DFT code, with the learned potential PET-MAD choosing the steps (105 atoms): 487 s on 16 vCPUs (AMD EPYC).", "rev-vdW-DF2 single point of a molecule in the DFT code, with a search for lower electronic states, 4 runs (2 atoms): 14 to 21 s each on 8 vCPUs (AMD EPYC).", "RPBE single point of a molecule in the DFT code, with a search for lower electronic states, 4 runs (2 atoms): 8 to 11 s each on 8 vCPUs (AMD EPYC).", "HSE06-D3(BJ) single point of a molecule in the DFT code, with a search for lower electronic states, 4 runs (2 atoms): 13 to 23 s each on 8 vCPUs (AMD EPYC, Intel Xeon).", "ωB97M-V single point of a molecule in the DFT code, with a search for lower electronic states, 4 runs (2 atoms): 36 to 90 s each on 8 vCPUs (AMD EPYC).", "rev-vdW-DF2 single point, with a search for lower electronic states, 3 runs (103 atoms): 47 to 57 s each on 16 vCPUs (AMD EPYC, Intel Xeon).", "RPBE single point, with a search for lower electronic states, 3 runs (103 atoms): 21 to 34 s each on 16 vCPUs (AMD EPYC, Intel Xeon).", "HSE06-D3(BJ) single point, with a search for lower electronic states, 2 runs (103 atoms): 11 to 14 s each on one H200.", "ωB97M-V single point, with a search for lower electronic states, 2 runs (103 atoms): 21 to 22 s each on one H200.", "rev-vdW-DF2 single points on 4 structures in the DFT code, with a search for lower electronic states (105 atoms): 287 s on 16 vCPUs (AMD EPYC).", "RPBE single points on 4 structures in the DFT code, with a search for lower electronic states (105 atoms): 88 s on 16 vCPUs (AMD EPYC).", "HSE06-D3(BJ) single points on 4 structures in the DFT code, with a search for lower electronic states (105 atoms): 51 s on one H100.", "ωB97M-V single points on 4 structures in the DFT code, with a search for lower electronic states (105 atoms): 83 s on one H100.", "r²SCAN+rVV10 force constants by finite differences in the DFT code, 5 runs (103 to 105 atoms): 193 to 447 s each on 16 vCPUs (AMD EPYC, Intel Xeon).", "r²SCAN+rVV10 force constants by finite differences in the DFT code, 2 runs (2 atoms): 35 to 41 s each on 8 vCPUs (AMD EPYC).", "search for bound states with the learned potential PET-MAD and D3(BJ) (105 atoms): 306 s on 16 vCPUs (AMD EPYC).", "search for low forms with the learned potential PET-MAD and D3(BJ) (103 atoms): 1,495 s on 16 vCPUs (AMD EPYC).", "HSE06-D3(BJ) single point, with a search for lower electronic states (103 atoms): 156 s on 16 vCPUs (AMD EPYC).", "ωB97M-V single point, with a search for lower electronic states (103 atoms): 339 s on 16 vCPUs (AMD EPYC).", "r²SCAN+rVV10 relaxation of a molecule in the DFT code, with the learned potential OrbMol-v2 choosing the steps, 2 runs (2 atoms): 12 s each on 16 vCPUs (AMD EPYC)."]}